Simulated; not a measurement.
{"formula": "Rb2NiPdCl6", "space_group": "Fm-3m", "property": "electric field gradients and quadrupole couplings", "method": {"name": "r²SCAN+U (U = 2.4 eV on Ni)", "program": "dft", "known_error": "In our tests on 74 crystals, none a known magnet or with a U, 83 quadrupole couplings lay typically 10% from the measured ones, but small ones can be far off, and in four salts with nearly degenerate d orbitals Fe's Mössbauer splittings were mostly 1.6 to 3 times too large."}, "notes": ["The gradients are for atoms at rest. Vzz is the tensor's principal value of largest size. A coupling is the size of eQVzz/h, for the isotope's tabulated quadrupole moment Q (Stone, IAEA, INDC(NDS)-0833, 2021).", "The gradients are those of the magnetic state, whose order, uneven filling of the orbitals or slight distortion can give a site a gradient or an asymmetry that the structure's symmetry forbids. Where it makes a site's atoms differ, the largest is given. An NQR line leaves out the hyperfine field of that order, which would split it.", "The remaining notes are on the crystal's structure and ground state.", "r²SCAN+U can choose the wrong magnetic order, or give one to a crystal that really has none."], "caution": "The crystal's structure or ground state is in some doubt; see the notes after the results.", "structure": {"cell": {"a": 9.864}, "sites": [["Rb", "8c", 0.25, 0.25, 0.25], ["Ni", "4a", 0, 0, 0], ["Pd", "4b", 0.5, 0.5, 0.5], ["Cl", "24e", 0.2447, 0, 0]], "relaxed_in": "r²SCAN+U (U = 2.4 eV on Ni)", "starting_structure": "a calculated one from the Open Quantum Materials Database"}, "values": {"sites": {"Rb": {"Vzz_1e21_V_per_m2": 0.0}, "Ni": {"Vzz_1e21_V_per_m2": 0.0}, "Pd": {"Vzz_1e21_V_per_m2": 0.0}, "Cl": {"Vzz_1e21_V_per_m2": 19.1, "asymmetry": 0.0, "Vzz_axis": "along ⟨100⟩ (along its bonds to Ni and Pd)", "isotope": "35Cl", "quadrupole_coupling_size_MHz": 37.8, "highest_NQR_line_MHz": 18.9}}}, "ground_state": {"method": "r²SCAN+U", "program": "dft", "energy_above_hull_meV_per_atom": 51, "magnetic_order": "ferrimagnetic"}, "notes_on_the_results": {"notes": ["Among the atoms of Cl, Vzz lies along 3 different directions.", "By Löwdin's projections, Cl's p orbital along the axis of Vzz holds 1.68 electrons, and the two across it 1.96 each on average. These counts move charge from anions to cations, so they compare only between sites with like neighbours, and to about 0.03 electron. In our tests such counts followed large changes of a gradient, but not always those of about 10%.", "The remaining notes are on the crystal's structure and ground state.", "The crystal has moments on Pd, which has no U, and in our tests on such compounds the gap in r²SCAN+U was typically a third of HSE06's."]}, "run_times": {"this_property": ["r²SCAN+U single point with electric field gradients (10 atoms, 6×6×6 k-mesh, spin-polarised): 32 s on 4 vCPUs (Intel Xeon).", "r²SCAN+U single point (10 atoms, 6×6×6 k-mesh, spin-polarised): 35 s on 4 vCPUs (Intel Xeon).", "Together these used 4.5 vCPU-minutes."]}}